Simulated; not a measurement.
{"material": "amorphous SiO₂/largely crystalline HfO₂ with an oxide layer of 75% Sc and 25% Sm", "family": "dipole layers between amorphous silica and largely crystalline hafnia", "design": {"dopant": "Sm", "codopant": "Sc", "share": 75}, "added_cations_1e14_per_cm2": {"Sc": 5.44, "Sm": 1.81}, "method": "Learned potentials made this structure. NEP89 quenched the two films, and PET-MAD relaxed them, and then, with every mass set to 25 u, melted the middle of the stack at 5000 K, held it at 3200 K for 4.5 ps, cooled it to 1400 K in 9 ps and then to 100 K, and relaxed it. r²SCAN in our DFT code at 500 eV (PAW, Γ point, dipole correction) then relaxed it for up to 12 steps, towards 0.12 eV/Å. Atoms tagged 0 stayed where the potentials put them, and those tagged 2 moved as one body. The undoped stacks' and crystalline oxides' values were calculated beforehand in our DFT code, with the same PAW files. A threshold shift is the vacuum step of a blank, which is the same stack with a layer of HfO₂, less this stack's. The learned potential is poor for open 4f shells, so it melted Y in place of Sm, and only the DFT relaxation tells the two apart. There Sm is trivalent, with its 4f electrons held in the core, so their levels are left out of the gap.", "check_against_measurements": "This method missed its check: for six elements, differences between mean shifts were 0.32 V off, where 0.25 was allowed and predicting no change gives 0.44. That supports a large change's direction, and not its size. The other quantities are unchecked. Measured with Sc alone, in other stacks: −0.05 V for a whole film of its oxide, with fixed charge taken out (Adachi et al., ECS Transactions 11(4), 157, 2007). No measured shift was compared for Sm.", "limits": "There is no silicon channel, gate metal or fixed charge, and the layer was put at the interface by hand. The potentials have no explicit long-range electrostatics. PET-MAD's energies favour large dipoles more than r²SCAN's do, so it probably exaggerates differences between layers. The slab's free faces can set its gap. The melt's height is fixed by an assumed volume for each oxide, which the added thickness mostly repeats.", "note": "This is one small glass. Its step scatters from glass to glass by 0.6 to 1.2 V, depending on the layer, so only the mean of many is a prediction. A state's shares are as our DFT code divides it among the atoms, and another division would give other shares.", "caution": "Some of these results are doubtful; see the notes after them.", "zero_of_the_shifts": "The blank only adds HfO₂ to HfO₂, which should shift nothing, yet its vacuum step lies 0.26 ± 0.05 V from that of the stack with no layer, for an unknown cause. So the zero of these shifts is unsure by about that much, and those from the blank were mostly more negative than the measured ones. This layer's mean shift is negative from the blank and positive from the stack with no layer, so the calculation doesn't show which way it moves a threshold.", "threshold_shift_of_all_cells_V": {"mean": -0.193, "standard_error": 0.064, "cells": 128, "mean_from_the_stack_with_no_layer": 0.072}, "r2SCAN": {"vacuum_step_hafnia_less_silica_eV": -0.292, "slab_gap_eV": 4.056, "highest_filled_state_shares": {"Si": 0.0, "O": 0.95, "Hf": 0.04, "Sc": 0.01, "Sm": 0.0}, "lowest_empty_state_shares": {"Si": 0.02, "O": 0.25, "Hf": 0.04, "Sc": 0.67, "Sm": 0.01}, "threshold_shift_V": -1.324, "largest_force_left_eV_per_angstrom": 0.165, "dopants": {"Sc": {"effective_coordination_number": 4.85, "oxygen_bond_angstrom": 2.065, "share_of_its_oxygens_on_Si": 0.19, "share_of_its_oxygens_on_Hf": 0.85}, "Sm": {"effective_coordination_number": 5.82, "oxygen_bond_angstrom": 2.325, "share_of_its_oxygens_on_Si": 0.23, "share_of_its_oxygens_on_Hf": 0.85}}, "Si_O_Si_bridges": 44, "oxygens_on_one_Si": 8, "O_O_bonds": 0}, "structure_from_the_learned_potentials": {"cell_angstrom": [10.5, 10.5, 29.0], "elements": "Si O Si O O O O O O Si O O O O Si Si O Si O Si O O O O Si O Si Si O O Si O O Si Si Si O O O Si O Si O O O Si Si Si Si O O O O O O O O O O O Si Si O O Si O O Si O O O O Hf O O O O O O O O O O O Hf Hf Hf O Hf O O O O O Hf Hf O O Hf O Hf O O O Hf O O O O Hf Hf O O Hf O O O O Hf Hf O O Hf Hf O O Hf O O Hf O O O Hf Hf O O O Hf O Hf O Hf O Sc Sc Sc Sc Sm O O O O O Sc Sm Sc O O O O O O O", "tags": "11101010110010101110000110000110000010011010110111100110111000100001110011112122211211121222111221212222121122212221211121121112211112211221222211111111111111111111", "positions_angstrom": [[6.316, 9.943, 10.87], [0.02, 0.877, 10.4], [2.326, 8.446, 11.712], [9.895, 1.526, 6.272], [6.558, 2.602, 12.458], [2.95, 8.216, 5.549], [3.579, 8.487, 12.679], [3.954, 6.67, 8.974], [8.281, 2.403, 14.308], [0.231, 0.373, 11.941], [7.539, 0.433, 5.503], [5.524, 9.154, 5.474], [1.473, 7.015, 11.882], [8.316, 4.594, 7.915], [8.174, 6.454, 13.327], [4.426, 3.384, 8.797], [3.316, 3.014, 12.952], [7.228, 4.595, 9.082], [2.027, 2.526, 10.48], [0.412, 2.685, 6.814], [1.203, 8.597, 7.461], [1.874, 0.763, 8.439], [1.94, 2.366, 6.398], [7.348, 3.379, 10.182], [8.869, 6.772, 10.49], [10.326, 4.081, 6.25], [7.068, 9.426, 5.945], [8.041, 10.284, 8.544], [0.317, 2.795, 8.443], [5.353, 8.828, 10.171], [2.008, 2.903, 12.064], [9.375, 7.399, 7.495], [2.1, 6.208, 7.044], [9.219, 7.242, 5.877], [4.06, 9.236, 6.204], [2.875, 1.327, 7.249], [1.048, 1.682, 12.654], [3.12, 4.274, 8.469], [8.546, 5.795, 5.552], [7.37, 3.536, 13.572], [6.44, 9.818, 12.48], [1.636, 7.568, 6.271], [7.569, 6.058, 9.774], [5.764, 4.244, 8.444], [8.178, 4.811, 13.013], [6.136, 2.532, 10.88], [8.265, 1.59, 6.38], [4.113, 8.291, 9.254], [0.953, 5.725, 11.069], [4.706, 3.152, 10.397], [7.749, 9.899, 10.079], [0.289, 7.352, 5.344], [3.415, 0.221, 6.205], [9.866, 5.557, 10.941], [2.767, 8.637, 10.126], [9.588, 9.929, 8.208], [3.06, 2.038, 15.891], [5.884, 0.977, 10.534], [9.484, 0.325, 12.956], [7.849, 1.303, 7.959], [10.303, 8.498, 8.258], [2.657, 5.803, 8.518], [1.48, 5.797, 9.582], [7.112, 9.356, 7.577], [8.732, 4.411, 6.371], [4.313, 8.902, 7.755], [8.168, 8.371, 5.343], [1.029, 1.731, 9.446], [1.202, 9.6, 11.991], [9.897, 7.874, 9.782], [4.19, 2.051, 7.895], [7.878, 3.098, 5.878], [5.97, 5.674, 15.859], [9.156, 0.461, 17.886], [4.35, 4.38, 16.135], [0.371, 1.278, 16.2], [0.695, 4.279, 23.656], [0.51, 5.299, 16.158], [4.196, 4.279, 23.656], [0.696, 9.528, 23.657], [9.448, 1.87, 21.647], [6.59, 8.291, 18.186], [9.723, 6.0, 18.178], [7.696, 9.527, 23.656], [9.727, 7.334, 19.56], [4.311, 2.883, 14.708], [5.738, 7.085, 19.475], [4.197, 9.528, 23.656], [0.806, 3.264, 16.816], [5.947, 9.845, 21.837], [5.945, 1.872, 21.647], [9.447, 9.845, 21.836], [7.661, 0.45, 19.998], [0.88, 8.622, 19.24], [2.726, 7.587, 16.013], [2.445, 8.377, 23.227], [4.193, 7.088, 23.594], [0.676, 3.413, 14.597], [9.447, 3.128, 23.229], [4.752, 7.162, 15.625], [4.197, 5.713, 22.126], [7.698, 4.278, 23.657], [7.699, 7.086, 23.597], [4.198, 1.838, 23.603], [9.209, 1.742, 19.446], [2.446, 4.597, 21.838], [6.16, 4.059, 14.494], [5.418, 1.213, 14.71], [9.447, 4.592, 21.834], [5.947, 3.128, 23.23], [9.447, 8.377, 23.228], [7.739, 6.256, 19.966], [0.696, 7.086, 23.6], [4.198, 0.466, 22.131], [2.441, 7.123, 21.643], [3.649, 9.378, 15.585], [0.697, 1.837, 23.602], [4.204, 0.639, 20.09], [0.53, 10.008, 17.7], [2.514, 7.36, 19.572], [2.448, 1.875, 21.648], [0.936, 8.514, 16.353], [5.887, 1.609, 19.499], [2.446, 3.13, 23.231], [0.781, 6.156, 20.104], [2.094, 3.417, 18.261], [0.735, 5.382, 14.208], [5.948, 4.595, 21.838], [5.947, 7.121, 21.645], [7.496, 9.808, 17.422], [4.193, 8.348, 19.563], [0.605, 0.952, 19.796], [4.07, 5.783, 19.967], [7.698, 0.463, 22.129], [0.696, 5.715, 22.127], [7.491, 2.942, 19.416], [2.319, 6.406, 14.49], [7.696, 1.836, 23.599], [0.698, 0.465, 22.13], [1.331, 4.455, 12.093], [7.699, 5.712, 22.127], [9.45, 7.12, 21.645], [5.946, 8.378, 23.226], [2.448, 9.849, 21.839], [10.257, 1.686, 14.411], [7.176, 0.593, 13.957], [9.611, 6.892, 16.457], [3.993, 0.458, 16.682], [8.001, 4.739, 18.331], [7.939, 5.672, 16.291], [5.904, 0.599, 17.69], [2.8, 6.553, 17.72], [9.591, 6.624, 14.173], [7.276, 9.764, 15.408], [3.853, 4.603, 18.176], [5.204, 8.634, 14.092], [2.609, 1.71, 19.455], [4.51, 2.904, 18.917], [8.309, 7.305, 11.928], [6.814, 6.872, 14.073], [5.822, 5.57, 17.963], [2.416, 0.269, 17.926], [9.738, 3.173, 18.02], [9.21, 8.486, 17.752]]}, "structure_after_r2SCAN": {"cell_angstrom": [10.5, 10.5, 29.0], "elements": "Si O Si O O O O O O Si O O O O Si Si O Si O Si O O O O Si O Si Si O O Si O O Si Si Si O O O Si O Si O O O Si Si Si Si O O O O O O O O O O O Si Si O O Si O O Si O O O O Hf O O O O O O O O O O O Hf Hf Hf O Hf O O O O O Hf Hf O O Hf O Hf O O O Hf O O O O Hf Hf O O Hf O O O O Hf Hf O O Hf Hf O O Hf O O Hf O O O Hf Hf O O O Hf O Hf O Hf O Sc Sc Sc Sc Sm O O O O O Sc Sm Sc O O O O O O O", "tags": "11101010110010101110000110000110000010011010110111100110111000100001110011112122211211121222111221212222121122212221211121121112211112211221222211111111111111111111", "positions_angstrom": [[6.311, 9.909, 10.886], [-0.094, 0.994, 10.357], [2.286, 8.676, 11.575], [9.895, 1.526, 6.272], [6.502, 2.737, 12.418], [2.95, 8.216, 5.549], [3.414, 9.076, 12.596], [3.954, 6.67, 8.974], [8.144, 2.527, 14.304], [0.096, 0.46, 11.888], [7.539, 0.433, 5.503], [5.524, 9.154, 5.474], [1.854, 7.102, 11.72], [8.316, 4.594, 7.915], [7.624, 6.7, 13.258], [4.426, 3.384, 8.797], [3.262, 2.915, 12.967], [7.251, 4.519, 9.094], [2.064, 2.456, 10.467], [0.412, 2.685, 6.814], [1.203, 8.597, 7.461], [1.874, 0.763, 8.439], [1.94, 2.366, 6.398], [7.352, 3.25, 10.113], [8.866, 6.822, 10.592], [10.326, 4.081, 6.25], [7.068, 9.426, 5.945], [8.041, 10.284, 8.544], [0.317, 2.795, 8.443], [5.379, 8.777, 10.163], [1.991, 2.917, 12.03], [9.375, 7.399, 7.495], [2.1, 6.208, 7.044], [9.219, 7.242, 5.877], [4.06, 9.236, 6.204], [2.875, 1.327, 7.249], [0.956, 1.737, 12.614], [3.12, 4.274, 8.469], [8.546, 5.795, 5.552], [7.162, 3.632, 13.628], [6.463, 9.778, 12.474], [1.636, 7.568, 6.271], [7.722, 5.899, 9.859], [5.764, 4.244, 8.444], [7.964, 5.003, 13.174], [6.107, 2.502, 10.872], [8.265, 1.59, 6.38], [4.123, 8.304, 9.244], [1.107, 5.832, 11.116], [4.694, 3.149, 10.388], [7.738, 9.915, 10.072], [0.289, 7.352, 5.344], [3.415, 0.221, 6.205], [9.996, 5.896, 11.401], [2.778, 8.817, 10.004], [9.588, 9.929, 8.208], [2.941, 1.695, 15.838], [5.84, 0.944, 10.576], [9.351, 0.441, 12.907], [7.849, 1.303, 7.959], [10.303, 8.498, 8.258], [2.657, 5.803, 8.518], [1.408, 5.791, 9.543], [7.112, 9.356, 7.577], [8.732, 4.411, 6.371], [4.313, 8.902, 7.755], [8.168, 8.371, 5.343], [1.024, 1.735, 9.441], [0.953, 9.606, 11.804], [9.877, 7.863, 9.782], [4.19, 2.051, 7.895], [7.878, 3.098, 5.878], [5.258, 5.815, 15.612], [8.51, 0.809, 17.804], [3.906, 4.319, 16.036], [-0.152, 1.605, 16.226], [-0.065, 4.562, 23.55], [-0.559, 5.463, 15.95], [3.437, 4.562, 23.55], [-0.064, 9.811, 23.55], [8.688, 2.153, 21.54], [5.814, 8.66, 18.084], [9.01, 6.333, 18.036], [6.936, 9.81, 23.549], [8.996, 7.599, 19.476], [4.137, 2.659, 14.755], [4.963, 7.399, 19.317], [3.438, 9.81, 23.55], [-0.021, 3.612, 16.756], [5.187, 10.128, 21.73], [5.185, 2.155, 21.54], [8.688, 10.127, 21.729], [6.927, 0.721, 19.888], [0.174, 8.853, 19.209], [2.002, 7.761, 15.876], [1.686, 8.66, 23.121], [3.433, 7.37, 23.488], [0.334, 3.642, 14.526], [8.688, 3.411, 23.122], [3.901, 7.122, 15.178], [3.437, 5.995, 22.02], [6.939, 4.561, 23.55], [6.939, 7.369, 23.49], [3.438, 2.121, 23.497], [8.477, 2.043, 19.397], [1.686, 4.88, 21.732], [5.914, 4.051, 14.547], [5.358, 1.11, 14.375], [8.688, 4.875, 21.728], [5.187, 3.41, 23.123], [8.688, 8.66, 23.121], [6.972, 6.58, 19.842], [-0.063, 7.369, 23.494], [3.438, 0.748, 22.024], [1.681, 7.406, 21.536], [3.17, 9.402, 15.838], [-0.062, 2.12, 23.496], [3.482, 0.911, 19.933], [-0.173, 10.278, 17.722], [1.745, 7.508, 19.428], [1.689, 2.158, 21.542], [0.272, 8.814, 16.335], [5.18, 1.951, 19.434], [1.687, 3.412, 23.125], [0.023, 6.359, 19.991], [1.405, 3.687, 18.034], [-0.172, 5.548, 14.053], [5.188, 4.878, 21.732], [5.188, 7.404, 21.538], [6.888, 10.122, 17.416], [3.359, 8.611, 19.2], [-0.148, 1.241, 19.769], [3.325, 6.074, 19.844], [6.938, 0.745, 22.023], [-0.064, 5.997, 22.02], [6.759, 3.244, 19.397], [1.271, 6.723, 14.349], [6.937, 2.119, 23.492], [-0.062, 0.748, 22.023], [1.413, 4.469, 11.976], [6.939, 5.995, 22.021], [8.69, 7.403, 21.538], [5.187, 8.66, 23.12], [1.688, 10.132, 21.733], [10.139, 1.84, 14.339], [7.179, 0.589, 13.88], [8.845, 7.305, 16.33], [3.371, 0.32, 17.158], [7.229, 5.055, 18.19], [7.148, 6.181, 16.169], [5.327, 0.971, 17.609], [1.984, 6.668, 17.533], [8.901, 7.118, 14.175], [7.031, 9.813, 15.43], [3.184, 4.836, 17.973], [4.839, 9.005, 14.226], [1.874, 2.063, 19.407], [3.753, 3.246, 18.954], [7.962, 7.402, 11.809], [6.141, 6.961, 13.786], [5.01, 5.955, 17.762], [1.634, 0.556, 18.022], [8.996, 3.485, 18.023], [8.503, 8.814, 17.804]]}, "notes_on_the_results": {"known_limit": "Where our DFT code holds a lanthanide's 4f shell in the core, it uses pslibrary's PAW files with an added f projector. That projector was set by agreement with VASP, so a repeat in VASP isn't wholly independent. "}, "run_times": ["melt and quench of 2 cells with the learned potential PET-MAD, 64 runs (164 atoms): 2,531 to 5,647 s each on 4 vCPUs (AMD EPYC, Intel Xeon).", "r²SCAN relaxation in our DFT code, 128 runs (164 atoms): 131 to 772 s each on 16 vCPUs (AMD EPYC, Intel Xeon).", "HSE06 single point in our DFT code, 4 runs (164 atoms): 539 to 1,003 s each on 16 vCPUs (AMD EPYC, Intel Xeon)."]}